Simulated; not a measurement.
{"formula": "Y2CoRhGa4", "space_group": "Amm2", "property": "orbital make-up of the electronic states", "method": {"name": "r²SCAN, with Löwdin's projections of the states", "program": "our DFT code", "known_error": "In our tests on 61 crystals, our DFT code and VASP agreed within 0.05 eV on a centre and 1 point on a share nine times in ten, but another choice of orbitals often changes a share by 10 to 60% of itself, and typically moves a centre by 0.1 eV, or by 0.3 for an early metal's d and 0.7 for a metal's p."}, "notes": ["Our DFT code projects the states on free atoms' orbitals, made orthogonal by Löwdin's method, and our own script averages over energy, so counts and shares are approximate.", "A shell's centre is the mean energy of the middle 80% of its filled states, over all its element's atoms, and its marks are the means around their 10% and 90% points. Its count includes its share of the bonds, so a formally empty shell has one too.", "Energies are from the Fermi level, and states are counted down to −12 eV, or −17 for Y 4d, Ga 4s and Ga 4p. A shell may have gaps between its marks, so its centre is a mean and needn't be a level. Weight in a distant band can pull a mark far out, and the centre too.", "Densities of states are of both spins, and are converged to about 5%, except beside narrow peaks and in dips. Those at the Fermi level are averaged over about 0.1 eV, so beside a steep edge they take in its tail.", "The rest of the states lies in shells that aren't named, such as most elements' outer s, or in no orbital, as between the atoms. Most metals' empty p shells aren't projected on, so their neighbours' counts and shares take in part of that weight.", "The d shell of Y is wide enough to take in part of the neighbours' states, so its weight in the filled states and at the Fermi level can be too high.", "The remaining notes are on the crystal's structure and ground state.", "r²SCAN puts the magnetic metals Cr, Fe and Co too low in energy beside many of their compounds, so one that has been made can seem unstable, most of all where that element is among its competing phases.", "A non-collinear magnetic order, of which none was calculated, may be lower.", "r²SCAN can give a metal moments that are too large, or that the real one lacks, and can choose the wrong order."], "structure": {"cell": {"a": 6.669, "b": 4.205, "c": 10.098}, "sites": [["Y", "2a", 0, 0, 0], ["Y", "2b", 0.5, 0, 0.1524], ["Co", "2a", 0, 0, 0.2873], ["Rh", "2b", 0.5, 0, 0.8711], ["Ga", "4c", 0.1887, 0, 0.7173], ["Ga", "4c", 0.2993, 0, 0.4333]], "relaxed_in": "r²SCAN", "starting_structure": "a calculated one from the Open Quantum Materials Database"}, "values": {"filled_shells": {"Y 4d": {"electrons_per_atom": 2.1, "centre_eV": -2.5, "lower_mark_eV": -6.8, "upper_mark_eV": -0.3}, "Co 3d": {"electrons_per_atom": 7.9, "centre_eV": -1.65, "lower_mark_eV": -3.0, "upper_mark_eV": -0.5}, "Rh 4d": {"electrons_per_atom": 8.4, "centre_eV": -2.6, "lower_mark_eV": -4.3, "upper_mark_eV": -1.1}, "Ga 4s": {"electrons_per_atom": 1.1, "centre_eV": -6.65, "lower_mark_eV": -8.9, "upper_mark_eV": -2.5}, "Ga 4p": {"electrons_per_atom": 2.2, "centre_eV": -2.84, "lower_mark_eV": -6.9, "upper_mark_eV": -0.5}}, "states_at_the_fermi_level_per_eV_per_atom": 0.64, "mean_states_per_eV_per_atom_in_ranges_from_the_fermi_level": {"−1.5 to 0 eV": 0.79, "−0.3 to 0 eV": 0.63, "0 to 0.3 eV": 0.55, "0 to 1.5 eV": 0.37}, "shares_at_the_fermi_level_percent": {"Ga 4p": 30, "Y 4d": 29, "Co 3d": 24, "Rh 4d": 9, "Ga 4s": 3, "the rest": 6}, "states_at_the_fermi_level_per_eV_per_atom_of_its_element": {"Y 4d": 0.74, "Co 3d": 1.24, "Rh 4d": 0.44, "Ga 4s": 0.044, "Ga 4p": 0.38}}, "ground_state": {"method": "r²SCAN", "program": "our DFT code", "energy_above_hull_meV_per_atom": 54, "magnetic_order": "antiferromagnetic"}, "notes_on_the_results": {"notes": ["Within 1.5 eV of the Fermi level the density of states, per eV and atom and averaged over about 0.1 eV, is highest (1.04) at −0.85 eV. Within 1.5 eV of the Fermi level it is lowest (0.24) at +1.05 eV."]}, "run_times": {"this_property": ["Our DFT code, r²SCAN single point with density of states (16 atoms, 252 k-points, 1,300-point k-mesh for the density of states, spin-polarised): 3.7 min on 16 vCPUs (AMD EPYC)."]}}